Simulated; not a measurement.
{"formula": "Sr0.969Cr0.031O", "space_group": "Fm-3m", "property": "random alloy", "of": {"alloy": "Sr1-xCrxO", "x": 0.031}, "method": {"name": "r²SCAN on a special quasirandom cell of 64 atoms, at 0 K and without the entropy of mixing; the gap is HSE06's without spin–orbit coupling, from that cell's highest filled level to its lowest empty one", "program": "The DFT code, and icet 4.0 for the arrangement", "known_error": "In our tests on 44 magnetic insulators of 3d metals, HSE06 missed the measured gap, mostly an edge of absorption, by 0.7 eV on average, and was usually too wide."}, "notes": ["The gap is that of one small arrangement, whose outermost levels may lie on a few atoms, so it can differ in a larger cell.", "In our tests two codes' mixing energies differed by up to 1.3 meV per atom, which here would be 0.09 eV in the interaction parameter.", "The cell's spins were started in the antiferromagnetic order that was found for CrO. No other start was tried, so a lower state may exist, and a real alloy's spins may be disordered. The mixing energy is taken from each end member's own lowest state, which for SrO has no moments.", "Without a U, r²SCAN's gap in a compound with moments on an open d shell can be several times too narrow, or missing.", "HSE06 can hold up the moments of an open d shell, and open a false gap in a compound that is really a metal, or make a real gap far too wide.", "r²SCAN can choose the wrong magnetic order for an end member, or give one to a crystal that really has none.", "The cell holds a single Cr atom, so it shows an isolated impurity and no clusters.", "The distances are means over each shared site's 6 nearest atoms.", "The formation energy is relative to fcc Sr (ferromagnetic in r²SCAN, unlike the real metal; the moments lower that metal by about 8 meV per Sr atom), antiferromagnetic bcc Cr and O₂ molecules."], "caution": "Some of these results are doubtful; see the notes after them.", "structure": {"cell": {"a": 5.143}, "sites": [[{"Sr": 0.969, "Cr": 0.031}, "4a", 0, 0, 0], ["O", "4b", 0.5, 0.5, 0.5]], "relaxed_in": "r²SCAN", "starting_structure": "one between the relaxed SrO and CrO, both begun in the structure of SrO, which is a measured one from the Crystallography Open Database"}, "values": {"band_gap_eV": 2.9, "mixing_energy_meV_per_atom": 17.1, "interaction_parameter_eV_per_shared_site": 1.132, "formation_energy_eV_per_atom": -2.917, "net_spin_moment_μB_per_atom": 0.06, "mean_sizes_of_spin_moments_in_atomic_spheres_μB": {"Cr": 3.18}, "density_g_per_cm3": 5.01, "volume_Å3_per_atom": 17.0, "volume_above_vegards_law_percent": 0.5, "mean_nearest_neighbour_distances_Å": {"Sr–O": 2.58, "Cr–O": 2.44}}, "ground_state": {"method": "r²SCAN", "program": "dft", "energy_above_hull_meV_per_atom": 32}, "notes_on_the_results": {"notes": ["By a learned potential, CrO would distort in this structure and gain 130 meV per atom. Its energy and volume leave that out, while the alloy's cell was free to distort, so the mixing energy may be too low, and the departure from Vegard's law may be the distortion's.", "Among measured and predicted phases the hull is of SrO (Fm-3m), Sr3Cr2O6 (R-3c) and Cr, and lies 15 meV per atom below the end members in this structure, from which the mixing energy is taken.", "One atom has most of the cell's spin, so the net moment is an isolated impurity's, and tells of no order.", "The structure is the supercell's average, in SrO's symmetry, and the atoms lie up to 0.44 Å from its sites. A learned potential took the relaxation's first steps, and DFT finished it."]}, "run_times": {"this_property": ["The learned potential PET-MAD, first guess at the structure, which DFT may not use (2 atoms): 15 s on 4 vCPUs (Intel Xeon).", "r²SCAN single point, 2 runs (2 atoms): 3 s (7×7×7 k-mesh, spin-polarised) and 5 s (10×10×10 k-mesh) on 4 vCPUs (Intel Xeon).", "r²SCAN relaxation (2 atoms, 7×7×7 k-mesh, 5 steps): 3 s on 4 vCPUs (Intel Xeon 6975P-C).", "r²SCAN single point with band energies, 3 runs (2 atoms, 7×7×7 k-mesh): from 4 s (bands at 6 k-points) to 8 s (bands at 68 k-points) on 4 vCPUs (Intel Xeon), summing to 17 s.", "The learned potential PET-OMat, first guess at the structure, which DFT may not use (2 atoms): 6 s on 4 vCPUs (Intel Xeon).", "r²SCAN single point, 10 runs (spin-polarised): from 6 s (2 atoms, 8×8×8 k-mesh) to 11 s (4 atoms, 512 k-points, light settings) on 4 vCPUs (Intel Xeon), summing to 78 s.", "r²SCAN single point (64 atoms, 120 k-points, spin-polarised): 13 min on 16 vCPUs (Intel Xeon).", "r²SCAN relaxation, 5 runs (spin-polarised): from 6 s (2 atoms, 12×12×12 k-mesh, 5 steps) to 23 s (4 atoms, 864 k-points, 9 steps) on 4 vCPUs (Intel Xeon), summing to 75 s.", "r²SCAN relaxation, 2 runs (spin-polarised, 5 steps): 11 s (4 atoms, 4,950 k-points) and 4.0 min (64 atoms, 48 k-points) on 16 vCPUs.", "r²SCAN single point with band energies, 3 runs (spin-polarised): from 8 s (4 atoms, 4,950 k-points, bands at 442 k-points) to 17 min (64 atoms, 120 k-points, bands at 45 k-points) on 16 vCPUs (Intel Xeon), summing to 32 min.", "The learned potential PET-OMat, relaxations of the shaken end members, with the choice of their supercell (64 atoms): 27 s on 4 vCPUs (Intel Xeon).", "icet and the learned potential PET-OMat, search for a special quasirandom structure, and its relaxation to start DFT from (64 atoms): 19 s on 4 vCPUs (Intel Xeon).", "r²SCAN relaxation, unconverged (64 atoms, 48 k-points, spin-polarised, 6 steps): 11 min on 16 vCPUs (Intel Xeon).", "HSE06 single point with band energies (64 atoms, 8 k-points, bands at 3 k-points, spin-polarised): 8.9 min on 32 vCPUs (Intel Xeon).", "Together these used 21 vCPU-hours.", "Its runs, timed or not, include those on its pure end members."]}}